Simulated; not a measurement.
{"formula": "In4AsP3", "space_group": "P-43m", "property": "a dopant's or impurity's charge states, levels and formation energy", "of": {"defect": "interstitial Au"}, "series": ["Guests between the atoms in In4AsP3 (P-43m)", "Au between the atoms in different crystals"], "results": {"r²SCAN+rVV10": {"method": {"name": "r²SCAN+rVV10 supercell at one k-point, searched from several starting structures in PBEsol, corrected for its size, and set against HSE06's band edges, with the energies of the states that are stable or nearly so from a larger supercell of 96 atoms at four k-points", "program": "VASP 6.6.1 for the supercells and the alignment of the band edges, and our DFT code for the host's permittivities, gap in HSE06 and competing phases, with our own scripts for the search, the relaxations and the size correction", "known_error": "As it's run here, against 10 measured levels of interstitials (all in Si or Ge), this method was 0.08 eV off on average, or 7% of the gap (18% at worst), where guessing mid-gap is 27% off. Any that it didn't find in the gap (2) count as at its edge. That passed our mark. As it's run here, against 33 measured levels of 4d and 5d metals on a site (21 in Si or Ge), this method was 0.18 eV off on average, or 14% of the gap (35% at worst), and mostly too high, where guessing mid-gap is 26% off. Any that it didn't find in the gap (5) count as at its edge. That passed our mark. The tests of the method as it's run here weren't blind: the calculation, and our rules for which values count, were refined after results on those cases had been seen, though nothing was fitted to them. Formation energies were checked only for 8 interstitial 3d metals in Si, and were 0.43 eV (16%) from measured ones on average, and mostly too low.", "formation_energies": "They are VASP's, all shifted by under 0.01 eV, which is our DFT code's difference from it on single points at a charge of +1, each with its own elements. That is because VASP's PAW files here are lighter."}, "values": {"host_band_gap_in_HSE06_eV": 1.15, "stable_charges": [1, 0], "transition_levels": [{"charges": "+1/0", "rests_on": "a hydrogen-like model with r²SCAN's band mass", "above_valence_band_eV": 1.14, "below_conduction_band_eV": 0.01, "kind": "shallow donor"}], "formation_energy_with_fermi_level_at_valence_band_top_eV": {"+1": 1.09, "0": 2.23, "-1": 3.94}, "formation_energy_with_fermi_level_in_mid_gap_eV": 1.66, "growth_for_these_energies": {"favours_the_defect": "most", "chemical_potentials_from_elements_at_0_K_eV": {"Au": -0.04}, "in_equilibrium_with": ["solid Au₂P₃ from the Materials Project", "solid AuIn from OQMD", "solid InP from the Materials Project"]}}, "bader_charges": {"method": "Bader's partition of r²SCAN+rVV10's density in our DFT code, on VASP's structures and spins, in units of e. They are usually much smaller than formal charges.", "by_the_cell's_charge": {"+1": {"guest": -0.29, "nearest_neighbours": [{"element": "In", "count": 3, "mean_charge": 0.96, "in_the_perfect_crystal": 0.93}, {"element": "As", "count": 1, "mean_charge": -0.76, "in_the_perfect_crystal": -0.86}, {"element": "P", "count": 2, "mean_charge": -0.84, "in_the_perfect_crystal": -0.96}]}}}, "second_code": {"method": "Our DFT code repeated the stable states in r²SCAN+rVV10 as single points on VASP's structures and spins, with its own PAW files and its own energies of the elements. It then searched each for a lower electronic state, with the spin free and the atoms held. The structures, the band edges, any change in a larger supercell and any hydrogen-like estimate are taken from the first calculation, so those aren't checked.", "formation_energy_from_the_elements_in_mid_gap": {"VASP_eV": 1.63, "dft_eV": 1.62, "difference_as_percent": -0.2}, "search_by_charge": {"+1": "It found no state more than 0.05 eV lower."}}}, "HSE06": {"method": {"name": "HSE06 supercell at one k-point, with the atoms relaxed from where r²SCAN+rVV10 left them after a search in PBEsol, and corrected for its size, with r²SCAN+rVV10's changes of energy in a larger supercell of 96 atoms at four k-points", "program": "Our DFT code, after the semilocal runs in VASP 6.6.1, with our own scripts for the search, the relaxations and the size correction", "known_error": "As it's run here, against 9 measured levels of interstitials (all in Si or Ge), this method was 0.13 eV off on average, or 12% of the gap (28% at worst), where guessing mid-gap is 26% off. Any that it didn't find in the gap (2) count as at its edge. That missed our pass mark, since it lacked over a fifth of the levels. It gave no value for 1 more. As it's run here, against 33 measured levels of 4d and 5d metals on a site (21 in Si or Ge), this method was 0.12 eV off on average, or 10% of the gap (32% at worst), and mostly too high, where guessing mid-gap is 26% off. Any that it didn't find in the gap (6) count as at its edge. That passed our mark. The tests of the method as it's run here weren't blind: the calculation, and our rules for which values count, were refined after results on those cases had been seen, though nothing was fitted to them."}, "values": {"host_band_gap_eV": 1.15, "stable_charges": [1, 0], "transition_levels": [{"charges": "+1/0", "rests_on": "a hydrogen-like model with r²SCAN's band mass", "above_valence_band_eV": 1.15, "below_conduction_band_eV": 0.0, "kind": "shallow donor"}]}}, "DD-RSH-CAM": {"method": {"name": "DD-RSH-CAM supercell at one k-point, with the atoms relaxed from where r²SCAN+rVV10 left them after a search in PBEsol, and corrected for its size, with r²SCAN+rVV10's changes of energy in a larger supercell of 96 atoms at four k-points", "program": "Our DFT code, after the semilocal runs in VASP 6.6.1, with our own scripts for the search, the relaxations and the size correction", "known_error": "As it's run here, against 9 measured levels of interstitials (all in Si or Ge), this method was 0.23 eV off on average, or 20% of the gap (54% at worst), and mostly too high, where guessing mid-gap is 26% off. Any that it didn't find in the gap (2) count as at its edge. That missed our pass mark, since it lacked over a fifth of the levels. It gave no value for 1 more. As it's run here, against 31 measured levels of 4d and 5d metals on a site (21 in Si or Ge), this method was 0.17 eV off on average, or 13% of the gap (32% at worst), and mostly too high, where guessing mid-gap is 25% off. Any that it didn't find in the gap (6) count as at its edge. That passed our mark. It gave no value for 2 more. The tests of the method as it's run here weren't blind: the calculation, and our rules for which values count, were refined after results on those cases had been seen, though nothing was fitted to them."}, "values": {"host_band_gap_eV": 1.18, "stable_charges": [1, 0], "transition_levels": [{"charges": "+1/0", "rests_on": "a hydrogen-like model with r²SCAN's band mass", "above_valence_band_eV": 1.18, "below_conduction_band_eV": 0.0, "kind": "shallow donor"}]}}}, "formation_energy_from_the_elements_in_mid_gap": {"about": "The guest comes from its element at 0 K, and any atom that it replaces returns to its own, so no compound limits their chemical potentials. The Fermi level is in the middle of HSE06's gap, and each method has its own lowest charge there. The elements have r²SCAN's structures and magnetic orders in each method, but for weak moments and moves worth under 0.05 eV, and any change that r²SCAN found in a larger supercell is added in each. Unless it's noted otherwise, the r²SCAN and rev-vdW-DF2 values are VASP's, shifted by our DFT code's difference from it on single points in r²SCAN. The HSE06 value comes from the same code and supercells as its levels, with no dispersion forces. The rev-vdW-DF2 value comes from single points in VASP on r²SCAN's structures and spins, at each charge within 0.5 eV of the lowest in r²SCAN. HSE06's and rev-vdW-DF2's formation energies haven't been checked against measurements.", "r²SCAN+rVV10": {"program": "VASP, shifted towards our DFT code", "charge": 1, "energy_eV": 1.62}, "HSE06": {"program": "our DFT code", "charge": 1, "energy_eV": 1.6, "by_charge_with_fermi_level_at_valence_band_top_eV": {"+1": 1.03}}, "rev-vdW-DF2": {"program": "VASP, shifted towards our DFT code", "charge": 1, "energy_eV": 1.67}, "agreement": {"on_the_sign": "they agree", "spread_eV": 0.07, "spread_as_percent_of_the_mean_size": 4}}, "explaining_quantities": {"about": "These are for the first supercell, and the charges that came out stable, except those whose energy is only an estimate. Each functional relaxes from the last one's structure, and stops once it's predicted to gain under 8 meV more (16 in r²SCAN, after its first step), so distances may be a few hundredths of an Å off its own minimum, or still the last one's. One k-point can split bonds that should be equal, by as much as 6% for a soft centre in a narrow gap, and so a splitting of that size doesn't show a real distortion. A guest's move off its site may be false too. Orbitals are Kohn–Sham ones at the supercell's one k-point, which misses the band edges, and count from that functional's own valence-band top with no correction for the cell's charge, so they aren't transition levels. The nearest atoms needn't all be bonded.", "host_band_edges_on_r²SCAN+rVV10's_structure_with_the_mean_potentials_aligned": {"r²SCAN+rVV10": {"valence_band_top_eV": 0.0, "conduction_band_bottom_eV": 0.81}, "HSE06": {"valence_band_top_eV": -0.21, "conduction_band_bottom_eV": 0.93}}, "host_static_permittivity_in_r²SCAN_principal_values": [13.2, 13.2, 13.2], "r²SCAN+rVV10": {"moments_and_shares": "within VASP's atomic spheres", "by_charge": {"+1": {"no_atom_moved_in_this_functional": true, "nearest_atoms_Å": {"P": [2.46, 2.46], "As": [2.62], "In": [2.72, 2.77, 2.77]}, "largest_move_of_a_host_atom_Å": 0.26, "the_cell's_moment_μB": 0, "highest_filled_orbital": {"eV": -0.43, "percent_on_the_guest": 15}, "lowest_empty_orbital": {"eV": 1.72, "percent_on_the_guest": 21}}}}, "HSE06": {"moments_and_shares": "Hirshfeld's and Voronoi's, in our DFT code", "by_charge": {"+1": {"nearest_atoms_Å": {"P": [2.47, 2.47], "As": [2.62], "In": [2.72, 2.77, 2.78]}, "largest_move_of_a_host_atom_Å": 0.26, "the_cell's_moment_μB": 0, "highest_filled_orbital": {"eV": -0.46, "percent_on_the_guest": 8}, "lowest_empty_orbital": {"eV": 2.17, "percent_on_the_guest": 14}}}}, "DD-RSH-CAM": {"moments_and_shares": "Hirshfeld's and Voronoi's, in our DFT code", "by_charge": {"+1": {"nearest_atoms_Å": {"P": [2.48, 2.48], "As": [2.62], "In": [2.73, 2.78, 2.78]}, "largest_move_of_a_host_atom_Å": 0.26, "the_cell's_moment_μB": 0, "highest_filled_orbital": {"eV": -0.49, "percent_on_the_guest": 6}, "lowest_empty_orbital": {"eV": 2.26, "percent_on_the_guest": 13}}}}}, "structure": {"host": {"relaxed_in": "r²SCAN+rVV10", "relaxed_by": "our DFT code", "cell": {"a": 5.934}, "sites": [["In", "4e", 0.2539, 0.2539, 0.2539], ["As", "1a", 0, 0, 0], ["P", "3c", 0, 0.5, 0.5]], "starting_structure": "an ordered model of a disordered alloy, made by putting other elements into a structure from the Materials Project or the Crystallography Open Database and relaxing it with the learned potential PET-OMat"}, "defect_in_r²SCAN+rVV10": {"supercell_vectors_Å": [[-5.934, -5.934, 5.934], [-5.934, 5.934, 5.934], [-5.934, 0.0, -11.868]], "the_16_nearest_atoms_from_the_guest_by_charge_Å": {"+1": [["P", 0.92, -0.99, -2.05], ["P", 0.93, 2.05, 1.0], ["As", -2.19, -1.0, 1.02], ["In", 2.6, 0.57, -0.58], ["In", -0.62, 0.56, 2.64], ["In", -0.64, -2.64, -0.54], ["P", -2.07, 1.98, -1.97], ["In", -0.58, 0.52, -3.47], ["In", -0.59, 3.48, -0.51], ["In", -3.63, 0.53, -0.55], ["As", 3.89, -0.99, 1.01], ["P", 0.89, -3.96, 0.99], ["P", 0.91, -0.96, 3.97], ["In", 2.32, -2.46, 2.48], ["P", 3.96, 2.06, -2.04], ["In", 2.38, -2.56, -3.49]]}}}, "notes": {"on all the methods": ["Charges from +4 to −1 were calculated, in a supercell of 48 atoms whose images lie 10.3 Å apart. There, at one mean-value k-point, away from Γ, VASP relaxed 90 defect structures with PBEsol, and then, with r²SCAN+rVV10, the best at each charge that the defect held. A relaxation stops, often at its first step in the second functional, once it is predicted to gain under 4 meV more in the first or 8 meV in the second (16 after its first step), and that gain is counted. One that runs out of steps may have up to 50 meV left. The size correction (after Kumagai and Oba) uses a static permittivity of 13.2. Of the structures in PBEsol, 52 began from random places, at charges of +2, +1 and 0. An earlier best structure at each such charge was also relaxed further in PBEsol, towards a tolerance of 0.2 meV. Where PBEsol left other forms near the best there, the lowest few were relaxed in r²SCAN+rVV10 too. Last, four in PBEsol began from the best structure of a nearby charge. That stage, with its finds carried to nearby charges, lowered the first supercell's own state by 0.26 eV at +2, 0.10 eV at +1, 0.14 eV at 0 and 0.21 eV at −1.", "Only its likeliest places and some random ones were calculated, so a lower one may have been missed.", "A guest that takes a host atom's site, and leaves that atom between the others, can count as this defect too, but the search often misses such forms. The values aren't compared with those of the two as separate defects, which may cost less.", "Only the nearest neighbours are listed, so longer bonds may be left out.", "Every value leaves out spin–orbit coupling, which in r²SCAN+rVV10 narrows the host's gap by 0.05 eV (6%). It is strong in the 5d shell of Au, so any level or spin that involves that shell is less sure.", "The host was relaxed with its symmetry kept. On a coarser k-mesh that both codes took, VASP's gap with the supercell's PAW files differs from our DFT code's in HSE06 by −0.004 eV (−0.3%), and in DD-RSH-CAM by −0.033 eV (−2.8%).", "DD-RSH-CAM's share of exact exchange comes from the electronic permittivity in r²SCAN, and wasn't made self-consistent. Fitted to the screening in the random-phase approximation on r²SCAN's bands, its inverse range is 1.20 Å⁻¹.", "The search can still miss a lower structure. In 91 settled defects of a random sample, twelve further random starting structures at each charge that they held lowered the least energy at some Fermi level by over 0.1 eV in 11, in r²SCAN's first supercell. The median of those falls was 0.4 eV (17% of the gap), and the largest 1.9 eV. Counting unstable charges too, 27 of 424 states fell by over 0.1 eV. This record's search had one more round than was tested there, and how often that still misses a structure wasn't measured.", "At a charge of +2, +1, 0 and −1, the search's last stage replaced its earlier state, for a gain of under 0.5 eV. That earlier state could still be the lower in a larger supercell or a hybrid.", "To scale any error here, 0.1 eV is 8.7% of this crystal's gap in HSE06. The tests and other runs of ours that the methods' notes cite mostly used earlier builds of the programs."], "on r²SCAN+rVV10": ["Aligned by the mean electrostatic potential, HSE06's valence-band top lies 0.21 eV below r²SCAN+rVV10's, and its conduction-band bottom 0.12 eV above r²SCAN+rVV10's, whose gap is 0.81 eV with the supercell's settings. Unless it is said below, a deep level stays put while those edges move, so its depth changes by that edge's shift.", "With r²SCAN+rVV10, VASP also relaxed the states that are stable or nearly so in a larger supercell, of 96 atoms whose images lie 14.5 Å apart, and corrected them likewise. That changed their energies by 0.00 eV at +1 and −0.03 eV at 0. In that cell they and the perfect crystal were last relaxed with four k-points in place of one, which by itself changed their energies by up to 0.04 eV. The results include those changes, while the structures are the first cell's. Any other charge takes the change of the nearest one that was repeated. Counting from the valence-band top, the first cell alone gave (+1/0) shallow, under 0.01 eV from the conduction-band bottom by a hydrogen-like model.", "The level (+1/0) is shallow: no deeper state of its electron was found by a search that began in PBEsol, and a hydrogen-like model with a calculated band mass of 0.083 free-electron masses binds it by under 0.01 eV. No negative state was found to be stable in the gap (though the crossing (+1/−1) lies only 0.28 eV inside the conduction band).", "At a charge of +1, it has 2 P at 2.46 Å, 1 As at 2.62 Å and 3 In at 2.72 to 2.77 Å.", "At a charge of −1 it or the atoms near it can rearrange, but the best such structure that was found misses being stable by 0.57 eV where it comes nearest: it has 2 P at 2.31 to 2.35 Å and 1 In at 2.71 Å, and one In atom has moved 1.7 Å away from it.", "These energies put the crystal 4 meV per atom above its competing phases of other formulas, which is within the functional's error, so it is taken as level with them, which narrows the chemical potentials' range or fixes them. From its element at 0 K, whatever else that would form, it costs 0.04 eV less.", "Where Au has a partly filled d or f shell, its levels are less sure, since r²SCAN misplaces such a shell.", "With the Fermi level at the valence-band top, the formation energy is 2.70 eV at a charge of +3. By these runs that charge is never stable, and in a larger cell the defect may not keep it.", "The chemical potentials rest on energies at 0 K in r²SCAN+rVV10, by our DFT code, of the elements, the host and any competing phases, each relaxed within its symmetry and searched for lower magnetic states in small cells. Those phases were picked from lists of known and predicted crystals by earlier calculations and learned potentials' estimates, so one may have been missed. Unmeasured cells that seem to be only the host with a little of the guest weren't counted.", "The potentials depend on a compound of which our lists have no measured structure. If it isn't really so stable, the defect would usually cost less."], "on HSE06": ["Our DFT code then relaxed the perfect cell and six of the defect's structures in HSE06, on the same lattice but without dispersion forces. The perfect cell's atoms hardly moved. The valence-band top and the gap of 1.15 eV are HSE06's by our DFT code for the crystal's own cell, whose atoms were relaxed likewise, but on a k-mesh and with its symmetry kept. That hardly changed the gap.", "At each structure's end our DFT code searched for a lower electronic state, with the net spin free. The atoms were held in that search, so it can miss a state that is lower only once they have moved. For the states that count it found none more than 0.03 eV lower.", "With r²SCAN+rVV10, VASP also relaxed the states that are stable or nearly so in a larger supercell, of 96 atoms whose images lie 14.5 Å apart, and corrected them likewise. That changed their energies by 0.00 eV at +1 and −0.03 eV at 0. In that cell they and the perfect crystal were last relaxed with four k-points in place of one, which by itself changed their energies by up to 0.04 eV. HSE06 wasn't run in that cell, and its energies at those charges are given the same changes. Any other charge takes the change of the nearest one that was repeated.", "As the Fermi level rises through the gap, the defect's charge goes from +1 to 0. (+1/0) is shallow: no deeper state of its electron was found, and a hydrogen-like model with a calculated band mass of 0.083 free-electron masses binds it by under 0.01 eV. No negative state was found to be stable in the gap (though the crossing (+1/−1) lies only 0.36 eV inside the conduction band).", "Counting from the valence-band top, the study from r²SCAN+rVV10's energies, in the same gap, has (+1/0) shallow, under 0.01 eV from the conduction-band bottom by a hydrogen-like model.", "At a charge of +1, it has 2 P at 2.47 Å, 1 As at 2.62 Å and 3 In at 2.72 to 2.78 Å.", "At a charge of −1 it can rearrange, but the best such structure that was found misses being stable by 0.72 eV where it comes nearest: it has 2 P at 2.32 to 2.35 Å and 1 In at 2.72 Å, and one In atom has moved 1.6 Å away from it.", "The defect's own relaxation in HSE06 gained 0.03 eV at +3, 0.01 eV at +2, 0.01 eV at +1, 0.01 eV at 0 and 0.01 eV at −1.", "Where Au has a partly filled d or f shell, its levels are less sure, since its starting structures and spins come from semilocal functionals, and a hybrid too can misplace such a shell.", "A shallow level's depth isn't the hybrid's own, since the model takes the mass and permittivity that the study in r²SCAN used."], "on DD-RSH-CAM": ["Our DFT code then relaxed the perfect cell and six of the defect's structures in DD-RSH-CAM, on the same lattice but without dispersion forces. The perfect cell's atoms hardly moved. The valence-band top and the gap of 1.18 eV are DD-RSH-CAM's by our DFT code for the crystal's own cell, whose atoms were relaxed likewise, but on a k-mesh and with its symmetry kept. That hardly changed the gap. DD-RSH-CAM's share of exact exchange falls from 100% at short range to 10% at long range, which is the inverse of the crystal's electronic permittivity, and is half way between at 0.4 Å.", "At each structure's end our DFT code searched for a lower electronic state, with the net spin free. The atoms were held in that search, so it can miss a state that is lower only once they have moved. For the states that count it found none more than 0.03 eV lower.", "With r²SCAN+rVV10, VASP also relaxed the states that are stable or nearly so in a larger supercell, of 96 atoms whose images lie 14.5 Å apart, and corrected them likewise. That changed their energies by 0.00 eV at +1 and −0.03 eV at 0. In that cell they and the perfect crystal were last relaxed with four k-points in place of one, which by itself changed their energies by up to 0.04 eV. DD-RSH-CAM wasn't run in that cell, and its energies at those charges are given the same changes. Any other charge takes the change of the nearest one that was repeated.", "As the Fermi level rises through the gap, the defect's charge goes from +1 to 0. (+1/0) is shallow: no deeper state of its electron was found, and a hydrogen-like model with a calculated band mass of 0.083 free-electron masses binds it by under 0.01 eV. No negative state was found to be stable in the gap (though the crossing (+1/−1) lies only 0.40 eV inside the conduction band).", "Counting from the valence-band top, the study from r²SCAN+rVV10's energies, in HSE06's gap of 1.1 eV, has (+1/0) shallow, under 0.01 eV from the conduction-band bottom by a hydrogen-like model.", "At a charge of +1, it has 2 P at 2.48 Å, 1 As at 2.62 Å and 3 In at 2.73 to 2.78 Å.", "At a charge of −1 it can rearrange, but the best such structure that was found misses being stable by 0.80 eV where it comes nearest: it has 2 P at 2.32 to 2.36 Å and 1 In at 2.72 Å, and one In atom has moved 1.6 Å away from it.", "The defect's own relaxation in DD-RSH-CAM gained 0.00 eV at +3, 0.00 eV at +2, 0.01 eV at +1, 0.01 eV at 0 and 0.01 eV at −1.", "Where Au has a partly filled d or f shell, its levels are less sure, since its starting structures and spins come from semilocal functionals, and a hybrid too can misplace such a shell.", "A shallow level's depth isn't the hybrid's own, since the model takes the mass and permittivity that the study in r²SCAN used."]}, "run_times": ["HSE06 single point, with a search for lower states, in our DFT code (48 atoms): 427 s on 8 vCPUs (Intel Xeon).", "HSE06 relaxation, with a search for lower states, in our DFT code, 7 runs (48 to 49 atoms): 188 to 471 s each on 8 vCPUs (AMD EPYC, Intel Xeon).", "HSE06 band edges of the host in our DFT code, 2 runs (8 atoms): 19 to 23 s each on 16 vCPUs (Intel Xeon).", "HSE06 relaxation of the host's own cell in our DFT code (8 atoms): 31 s on 8 vCPUs (Intel Xeon).", "DD-RSH-CAM single point, with a search for lower states, in our DFT code (48 atoms): 555 s on 8 vCPUs (Intel Xeon).", "DD-RSH-CAM relaxation, with a search for lower states, in our DFT code, 7 runs (48 to 49 atoms): 241 to 1,171 s each on 8 vCPUs (AMD EPYC, Intel Xeon).", "DD-RSH-CAM band edges of the host in our DFT code, 2 runs (8 atoms): 21 to 28 s each on 16 vCPUs (AMD EPYC, Intel Xeon).", "DD-RSH-CAM relaxation of the host's own cell in our DFT code (8 atoms): 18 s on 8 vCPUs (AMD EPYC).", "HSE06 single point of a reference in our DFT code (1 atoms): 9 s on 8 vCPUs (AMD EPYC).", "r²SCAN+rVV10 single point, with a search for lower states, in our DFT code, 2 runs (48 to 49 atoms): 51 to 99 s each on 8 vCPUs (Intel Xeon).", "r²SCAN+rVV10 single point of a reference in our DFT code (1 atoms): 5 s on 8 vCPUs (AMD EPYC)."]}